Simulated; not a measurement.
{"formula": "Ca2La2Ru", "space_group": "P4/mmm", "property": "relaxed structure and formation energy", "method": {"name": "r²SCAN", "program": "dft", "known_error": "On alloys and other crystals with few anions or none in our tests, it missed measured formation enthalpies by 0.05 eV per atom and volumes by 1.5% on average. Its competing phases and elements may have used any of our builds. Put on one zero, their energies agreed within 0.13 meV per atom in nine of ten, but about one magnetic run in fifty ended in another state."}, "notes": ["A learned potential took the relaxation's first steps, and DFT finished it. No distortion of lower symmetry was looked for, except any that an order of spins or orbitals brings, so the crystal may be unstable against one.", "The hull is built from a list of measured and predicted phases of these elements, in the same method. Most of those were relaxed by a learned potential and then loosely by DFT, which in a few left the potential's cell as it was.", "In our tests the cohesive energies of 22 transition metals missed by 0.4 eV per atom on average, and a compound carries its elements' errors in proportion.", "The states at the Fermi level are averaged over about 0.1 eV.", "A label such as Ca1 counts that element's sites, in the structure's order.", "The formation energy is relative to fcc Ca, double hcp La and hcp Ru.", "Our list of phases has no other structure of this formula, so none was compared."], "structure": {"cell": {"a": 5.454, "c": 5.995}, "sites": [["Ca", "1a", 0, 0, 0], ["Ca", "1c", 0.5, 0.5, 0], ["La", "2e", 0, 0.5, 0.5], ["Ru", "1b", 0, 0, 0.5]], "relaxed_in": "r²SCAN", "before_relaxation": {"source": "a calculated one from the Alexandria database", "space_group": "P4/mmm", "cell": {"a": 5.473, "c": 5.942}, "sites": [["Ca", "1a", 0, 0, 0], ["Ca", "1c", 0.5, 0.5, 0], ["La", "2e", 0, 0.5, 0.5], ["Ru", "1b", 0, 0, 0.5]]}}, "values": {"formation_energy_eV_per_atom": -0.142, "energy_above_hull_meV_per_atom": 49, "cohesive_energy_eV_per_atom": 3.81, "band_gap_eV": 0.0, "states_at_fermi_level_per_eV_per_atom": 0.74, "unenhanced_sommerfeld_coefficient_mJ_per_K2_per_mol_of_atoms": 1.75, "density_g_per_cm3": 4.27, "volume_Å3_per_atom": 35.67, "magnetic_order": "none", "dimensions_of_bonding": 3, "is_polar": false, "nearest_neighbours_Å": {"La–Ru": 2.73, "Ca–Ru": 3.0, "Ca–Ca": 3.86}, "neighbours": {"Ca1": "2 Ru at 3.00 Å (180° apart) and 4 Ca at 3.86 Å", "Ca2": "4 Ca at 3.86 Å and 8 La at 4.05 Å [cuboctahedron]", "La": "2 Ru at 2.73 Å (180° apart), 4 La at 3.86 Å and 8 Ca at 4.05 Å", "Ru": "4 La at 2.73 Å and 2 Ca at 3.00 Å"}, "lowest_mixture_of_other_formulas": [{"formula": "La2Ru", "space_group": "Pnma", "share_of_atoms": 0.6, "formation_energy_eV_per_atom": -0.319, "structure_is_from": "OQMD"}, {"formula": "Ca", "share_of_atoms": 0.4}], "energy_above_that_mixture_meV_per_atom": 49}, "notes_on_the_results": {"notes": ["No lower state came from starting with parallel or opposed spins. The first, coarse run had moments, which died in the relaxation."]}, "run_times": {"relaxation_and_ground_state": ["The learned potential PET-MAD, first guess at the structure, which DFT may not use (5 atoms): 9 s on 4 vCPUs (AMD EPYC).", "r²SCAN single point, 11 runs: from 7 s (5 atoms, 192 k-points, light settings) to 40 s (10 atoms, 5×5×5 k-mesh, spin-polarised, light settings) on 4 vCPUs (AMD EPYC), summing to 2.9 min.", "r²SCAN relaxation, 3 runs (5 atoms, 4 steps): from 23 s (490 k-points) to 40 s (200 k-points, spin-polarised) on 4 vCPUs (AMD EPYC), summing to 1.7 min.", "r²SCAN single point with band energies (5 atoms, 250 k-points, bands at 138 k-points): 16 s on 4 vCPUs (AMD EPYC).", "Together these used 20 vCPU-minutes."]}}